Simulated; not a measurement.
{"formula": "TcBr3", "space_group": "Pmmn", "property": "dielectric response", "method": {"name": "r²SCAN+rVV10 finite displacements for the vibrations and the Born charges, by forces and Berry phases, and PBEsol+U (U = 3.5 eV on Tc) perturbation theory for the electronic permittivity, at 0 K, in its magnetic order and averaged over that order's domains", "program": "dft", "known_error": "In our tests on magnetic insulators, nearly all with a U, PBEsol's electronic permittivity on its own structures was typically 17% above the measured one (17 crystals, whose mean errors ran from 5 to 40%), and in CrN, where it stood in as it does here, both permittivities were about 35% above those of one measured film, but no tested crystal was made of layers or chains or had a moment on a 4d or 5d metal."}, "notes": ["The indices and the reflectance, at normal incidence, hold well below the gap and above the vibrations, and the polarisability is by Clausius and Mossotti's relation. A single permittivity is a mean over directions, and the single index and the reflectance follow from the mean electronic permittivity. The principal indices are listed lowest first, and the birefringence is their spread.", "Tensors have x along a and y in the plane of a and b, and a Born tensor is that of the atom at its site's listed position, with a row for each direction of the field. An element's sites are numbered in the structure's order.", "The listed frequencies are harmonic, at Γ and transverse, with each degenerate set given once. Stability away from Γ wasn't calculated.", "The remaining notes are on the crystal's structure and ground state.", "A real form can lie above another if it is made at high pressure or temperature. DFT can also misrank two forms, as r²SCAN puts rutile above anatase, and hcp Co above bcc.", "Without a U, the gap in r²SCAN+rVV10 of a compound with moments on an open d shell can be several times too narrow.", "r²SCAN+rVV10 can choose the wrong magnetic order, or give one to a crystal that really has none."], "caution": "Some of these results are doubtful; see the notes after them.", "structure": {"origin_choice": 2, "cell": {"a": 6.026, "b": 11.197, "c": 6.47}, "sites": [["Tc", "4f", 0.023, 0.25, 0.242], ["Br", "2a", 0.25, 0.25, 0.9167], ["Br", "2b", 0.25, 0.75, 0.4559], ["Br", "4e", 0.25, 0.0869, 0.404], ["Br", "4e", 0.25, 0.599, 0.9086]], "relaxed_in": "r²SCAN+rVV10", "starting_structure": "a measured one from the Crystallography Open Database"}, "values": {"static_permittivity": 6.06, "electronic_permittivity": 5.37, "ionic_permittivity": 0.69, "refractive_index": 2.32, "principal_refractive_indices": [2.106, 2.106, 2.69], "birefringence": 0.584, "reflectance_below_the_gap": 0.158, "electronic_polarisability_Å3_per_formula_unit": 15.4, "static_permittivity_tensor": [[8.67, 0, 0], [0, 4.76, 0], [0, 0, 4.76]], "electronic_permittivity_tensor": [[7.24, 0, 0], [0, 4.44, 0], [0, 0, 4.44]], "born_charges_e": [{"site": "Tc", "mean": 2.07, "tensor": [[2.97, 0, -0.11], [0, 1.62, 0], [0, 0, 1.63]]}, {"site": "Br1", "mean": -0.81, "tensor": [[-1.35, 0, 0], [0, -0.13, 0], [0, 0, -0.95]]}, {"site": "Br2", "mean": -0.56, "tensor": [[-0.61, 0, 0], [0, -0.09, 0], [0, 0, -0.97]]}, {"site": "Br3", "mean": -0.75, "tensor": [[-1.07, 0, 0], [0, -0.79, 0.38], [0, 0.4, -0.38]]}, {"site": "Br4", "mean": -0.65, "tensor": [[-0.92, 0, 0], [0, -0.73, 0.4], [0, 0.34, -0.29]]}], "infrared_active_frequencies_cm-1": [35, 72, 82, 89, 98, 103, 121, 123, 142, 170, 181, 181, 204, 208, 219, 258, 258, 274], "permittivity_that_each_adds": [0.0, 0.03, 0.0, 0.0, 0.0, 0.0, 0.0, 0.0, 0.0, 0.02, 0.01, 0.01, 0.0, 0.43, 0.0, 0.1, 0.1, 0.0], "other_optical_frequencies_cm-1": [17, 31, 44, 51, 62, 77, 81, 90, 102, 104, 108, 117, 120, 142, 144, 146, 172, 182, 182, 207, 209, 220, 222, 222, 263, 270, 271], "highest_polar_longitudinal_frequency_cm-1": 274}, "ground_state": {"method": "r²SCAN+rVV10", "program": "dft", "energy_above_hull_meV_per_atom": 31, "magnetic_order": "antiferromagnetic"}, "notes_on_the_results": {"notes": ["Perturbation theory here doesn't take r²SCAN with spin, so the electronic permittivity is PBEsol+U's, on the same structure. HSE06 gave no electronic permittivity. The response to a field didn't converge with the k-points of our usual mesh, and no finer one was run. So PBEsol stood in for HSE06, with a U of 3.5 eV on Tc. In our tests PBEsol+U's value was 8 to 34% above HSE06's in seven magnets, and 81% in one with a narrow gap, so it doesn't compare well with another crystal's in HSE06.", "Of the 0.69 that the ions add to the mean permittivity, 0.43 comes from the vibration at 208 cm⁻¹ (kinetic energy 71% Tc and 29% Br), 0.10 from that at 258 cm⁻¹ (56% Tc and 44% Br) and 0.10 from that at 258 cm⁻¹ (55% Tc and 45% Br). The polar vibrations' mean frequency, weighted by what each adds and taken over inverse squares, is 217 cm⁻¹. That leaves out those under 170 cm⁻¹, which together add only 0.03.", "The lowest optical vibration's kinetic energy is 71% Br and 29% Tc, and the highest one's 74% Tc and 26% Br.", "The lowest frequency is too near zero to tell whether the crystal would distort, since for such a vibration a real one under 20 cm⁻¹ can't be told from an imaginary one.", "With so narrow a gap the electronic permittivity can be far off.", "Whether it has a gap depends on its magnetic state, since it is a metal in at least one other that was tried.", "The structure's symmetry forbids piezoelectricity.", "A comparison in PBEsol, with a U of 3.5 eV on Tc, without dispersion forces, on the crystal relaxed again, gave no result. The electrons, or their response, did not reach self-consistency. That relaxation, and any run in PBEsol with phonons or Berry phases, count in this record's times, but not in its values.", "A separate calculation in HSE06, on the structure that is given, and free to go on to a finer k-mesh, gave a mean electronic permittivity of 5.24.", "The remaining notes are on the crystal's structure and ground state.", "Another structure of this formula, one built by analogy with a form of TcCl₃, in space group R-3m, lies 22 meV per atom below the crystal.", "In its magnetic order, a distortion shifts atoms by up to 0.04 Å, which is averaged out in the structure that is given."]}, "run_times": {"this_property": ["r²SCAN+rVV10 finite-difference Γ-point phonons with their ground state (32 atoms, 45 k-points, spin-polarised): 55 min on 16 vCPUs (Intel Xeon).", "r²SCAN+rVV10 single point with Berry-phase polarisation, 27 runs (32 atoms, 75 k-points, spin-polarised): 68 s to 9.9 min each on 16 vCPUs, summing to 2.7 h.", "HSE06 single point (32 atoms, 9 k-points, spin-polarised): 53 s on 16 vCPUs (AMD EPYC).", "HSE06 DFPT permittivity and Born charges with their ground state (32 atoms, 9 k-points, spin-polarised): 3.2 h on 32 vCPUs (Intel Xeon).", "PBEsol+U single point, 2 runs (32 atoms, 12 k-points, spin-polarised): 23 to 37 s each on 4 vCPUs (AMD EPYC).", "PBEsol+U single point (32 atoms, 45 k-points, spin-polarised): 28 s on 16 vCPUs (Intel Xeon).", "PBEsol+U search for the lowest filling of the orbitals (32 atoms, 9 k-points, spin-polarised, light settings): 3.2 min on 4 vCPUs (AMD EPYC).", "PBEsol+U single point with band energies, 5 runs (32 atoms, 45 k-points, spin-polarised): from 13 s (bands at 10 k-points) to 84 s (bands at 42 k-points) on 16 vCPUs, summing to 4.4 min.", "PBEsol+U DFPT permittivity and Born charges with their ground state (32 atoms, 9 k-points, spin-polarised): 9.9 min on 16 vCPUs (Intel Xeon).", "PBEsol+U DFPT permittivity and Born charges with their ground state (32 atoms, 30 k-points, 48-point k-mesh for the field's response in a reduced basis, spin-polarised): 14 min on 32 vCPUs (Intel Xeon).", "PBEsol+U relaxation, 3 runs (32 atoms, spin-polarised): from 18 s (45 k-points, 2 steps) to 92 s (12 k-points, 16 steps) on 16 vCPUs (AMD EPYC), summing to 2.9 min.", "PBEsol+U DFPT Γ-point phonons, permittivity and Born charges with their ground state, with its SCF unconverged, 2 runs (32 atoms, 18 k-points, spin-polarised): 50 to 59 min each on 16 vCPUs (Intel Xeon).", "Together these used 203 vCPU-hours."]}}